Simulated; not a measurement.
{"material": "amorphous Ti₀.₉Sr₀.₁O₁.₉ on GaN", "family": "amorphous insulators on GaN and silicon carbide", "design": {"channel": "GaN", "host": "Ti", "guest": "Sr", "share": 0.1, "nitrogen": 0}, "what": "one cell of amorphous Ti₀.₉Sr₀.₁O₁.₉", "formula": "Sr4Ti32O68", "method": "Quenched from the melt with the learned potential PET-MAD, which also gave the vibrations, and relaxed with its cell in r²SCAN (our DFT code). The gap with vibrations is from one snapshot, so its difference from the gap at rest is noisy. A gap is at Γ. It passes over one filled level for every 20 anions, and up to as many empty ones that are spread over fewer than ten atoms. The number of empty levels that are passed over is 0 in r²SCAN, 0 in HSE06, and in dielectric-dependent PBE0 0 at rest and 1 in the snapshot. So those four gaps may not all end on the same level. With no empty level passed over in each, and the same filled ones, the gaps would be 3.41, 4.60, 5.13 and 4.82 eV. Our DFT code is version 0.2.0, and VASP is version 6.6.1, in our patched build r10. PET-MAD gives forces in two ways, as the gradient of its energy and by a quicker direct prediction, which needn't agree with it. This cell was quenched with the gradient, and the glasses in the method's own check against measurements with the direct forces. The optical permittivity is from r²SCAN in VASP.", "check_against_measurements": {"summary": "Barriers for holes were compared with 18 photoemission values from three groups, mostly of simple oxides on GaN. A change of insulator within one group's values was 0.63 eV off, against 1.03 eV for predicting no change, but among the metal oxides alone it was hardly better than predicting no change. Barriers for electrons failed the same check (1.6 eV off, no better than no change), and oxynitrides, the interface's own dipole and the other properties are unchecked.", "properties": {"barrier for holes": {"bar": "missed, with an error in a change of 0.63 eV, where 0.5 was allowed and predicting no change gives 1.03", "least_change_taken_as_resolved": "0.65 eV"}}, "failed": {"barrier for electrons": "an error in a change of 1.63 eV, against a bar of 0.50 and 1.60 for predicting no change"}}, "known_limit": "Against 12 measured cases on GaN and SiC, ten of this method's conduction edges were within about 0.8 eV, as often high as low. MgO's was about 3 eV too low, and that of an oxide of Al and Ti 1.5 eV too high. So a change in the barrier for electrons between insulators was no better than predicting none.", "caveats": ["By our own rule, a cell is partly crystallised if its cations' strongest Bragg peak is over half a perfect crystal's. Glassy ones have 0.15 to 0.4 of it, and some lie between.", "The hybrid's gaps of these glasses can miss those of real films by about 2 eV either way. Silica's is 9.9 eV against a measured 8.9 (Afanas'ev and Stesmans, 2000), and MgO's barriers on GaN are 2.3 eV for holes and 0.1 for electrons, against a measured 1.2 and 2.8 (Supardan and colleagues, 2019)."], "quench_ps": 14.7, "partly_crystallised": false, "density_g_cm3": 3.542, "optical_permittivity_zz": 4.433, "gap_ev": {"r2scan": 3.409, "hse06": 4.596, "dielectric_dependent_pbe0": 5.13, "dielectric_dependent_pbe0_with_vibrations": 4.961}, "cations": {"Sr": {"anions_around": 8.25, "median_bond_angstrom": 2.638}, "Ti": {"anions_around": 5.094, "median_bond_angstrom": 1.895}}, "largest_force_left_ev_angstrom": 0.045, "structure_from_learned_potential": {"lattice_angstrom": [[11.141, 0.0, 0.0], [0.0, 11.141, 0.0], [0.0, 0.0, 11.141]], "sites_fractional": [["Sr", 0.6431, 0.1923, 0.8999], ["Ti", 0.3287, 0.6106, 0.0797], ["O", 0.3772, 0.2329, 0.6437], ["O", 0.6866, 0.7215, 0.1695], ["O", 0.8614, 0.4268, 0.6603], ["O", 0.2219, 0.7935, 0.3863], ["O", 0.9997, 0.9594, 0.6357], ["Ti", 0.3555, 0.9297, 0.8836], ["O", 0.5057, 0.4824, 0.7892], ["Ti", 0.2178, 0.9724, 0.3667], ["Sr", 0.7545, 0.2634, 0.5325], ["O", 0.2241, 0.9337, 0.752], ["Ti", 0.7959, 0.7437, 0.6357], ["Ti", 0.7595, 0.6901, 0.8843], ["Sr", 0.2351, 0.6173, 0.5292], ["Ti", 0.9595, 0.1392, 0.0336], ["O", 0.4811, 0.8137, 0.4217], ["O", 0.6111, 0.0471, 0.433], ["O", 0.6458, 0.3961, 0.0662], ["O", 0.8259, 0.0209, 0.2709], ["O", 0.445, 0.7464, 0.1421], ["Ti", 0.2333, 0.2465, 0.2239], ["Ti", 0.1015, 0.4102, 0.985], ["O", 0.4596, 0.3084, 0.9426], ["Ti", 0.556, 0.9222, 0.519], ["O", 0.4594, 0.9925, 0.6369], ["O", 0.681, 0.636, 0.4178], ["Ti", 0.7747, 0.6602, 0.2862], ["O", 0.8978, 0.756, 0.3187], ["O", 0.2609, 0.0188, 0.5109], ["O", 0.7314, 0.0273, 0.7774], ["O", 0.2519, 0.8888, 0.0024], ["O", 0.9547, 0.141, 0.4518], ["O", 0.4174, 0.6009, 0.3667], ["Ti", 0.7922, 0.4833, 0.0398], ["O", 0.0344, 0.4747, 0.8326], ["Ti", 0.9537, 0.4941, 0.5457], ["Ti", 0.4984, 0.373, 0.656], ["O", 0.0193, 0.2588, 0.9263], ["O", 0.9856, 0.4422, 0.0925], ["O", 0.808, 0.3653, 0.9071], ["O", 0.8753, 0.6107, 0.9596], ["Ti", 0.9214, 0.346, 0.7968], ["Ti", 0.6749, 0.0911, 0.2851], ["O", 0.1599, 0.1163, 0.2993], ["O", 0.9008, 0.65, 0.5527], ["O", 0.319, 0.1358, 0.0876], ["Ti", 0.3229, 0.0763, 0.6561], ["O", 0.5664, 0.4375, 0.514], ["O", 0.0446, 0.0186, 0.1127], ["O", 0.7069, 0.238, 0.3257], ["O", 0.3491, 0.9444, 0.2611], ["O", 0.4664, 0.6613, 0.6137], ["Ti", 0.9948, 0.4508, 0.2746], ["O", 0.251, 0.6654, 0.2109], ["Ti", 0.43, 0.6456, 0.7758], ["Ti", 0.4404, 0.0388, 0.1454], ["O", 0.0895, 0.7147, 0.6857], ["O", 0.1567, 0.1827, 0.6384], ["O", 0.4201, 0.4805, 0.1118], ["Ti", 0.5223, 0.4712, 0.9719], ["O", 0.9118, 0.2046, 0.7025], ["O", 0.1249, 0.3637, 0.2836], ["Ti", 0.1217, 0.6227, 0.8249], ["O", 0.7084, 0.837, 0.9573], ["O", 0.9062, 0.4097, 0.4148], ["O", 0.237, 0.3353, 0.8271], ["O", 0.8171, 0.517, 0.2096], ["O", 0.2177, 0.3233, 0.0604], ["Ti", 0.2302, 0.3396, 0.6613], ["Ti", 0.0105, 0.1182, 0.6034], ["Ti", 0.0727, 0.8689, 0.7517], ["O", 0.0835, 0.7625, 0.8986], ["O", 0.2739, 0.6122, 0.762], ["O", 0.3585, 0.2703, 0.3034], ["O", 0.4828, 0.9617, 0.0019], ["O", 0.6607, 0.5808, 0.9641], ["O", 0.3481, 0.0994, 0.8426], ["O", 0.1936, 0.5599, 0.9821], ["O", 0.5907, 0.9378, 0.2024], ["O", 0.3385, 0.4404, 0.6007], ["O", 0.4346, 0.8092, 0.8144], ["Ti", 0.3713, 0.7595, 0.297], ["Ti", 0.974, 0.0773, 0.2934], ["Sr", 0.5425, 0.3681, 0.2665], ["Ti", 0.8152, 0.9538, 0.8763], ["O", 0.0552, 0.5873, 0.3482], ["O", 0.7058, 0.6492, 0.7304], ["O", 0.0526, 0.7761, 0.1366], ["O", 0.0534, 0.9259, 0.3412], ["O", 0.693, 0.8486, 0.5689], ["O", 0.9976, 0.969, 0.8926], ["Ti", 0.3187, 0.2371, 0.9406], ["Ti", 0.0902, 0.885, 0.0226], ["O", 0.5516, 0.1526, 0.1722], ["O", 0.6108, 0.273, 0.6971], ["Ti", 0.5882, 0.8266, 0.093], ["O", 0.4367, 0.6225, 0.9464], ["Ti", 0.5337, 0.6008, 0.4786], ["Ti", 0.061, 0.7541, 0.295], ["O", 0.104, 0.442, 0.5946], ["O", 0.8122, 0.0829, 0.9953], ["O", 0.8624, 0.805, 0.7798], ["O", 0.9494, 0.2079, 0.1788]]}, "structure_after_r2scan": {"lattice_angstrom": [[11.733, -0.235, 0.329], [-0.235, 10.972, -0.279], [0.329, -0.279, 10.837]], "sites_fractional": [["Sr", 0.6438, 0.1845, 0.9146], ["Ti", 0.3399, 0.5954, 0.099], ["O", 0.3652, 0.2193, 0.6625], ["O", 0.6765, 0.7512, 0.1873], ["O", 0.8941, 0.4636, 0.6859], ["O", 0.2178, 0.813, 0.3717], ["O", 0.9877, 0.9678, 0.6316], ["Ti", 0.3685, 0.9397, 0.9182], ["O", 0.4944, 0.482, 0.7729], ["Ti", 0.2067, 0.983, 0.3562], ["Sr", 0.7701, 0.2965, 0.544], ["O", 0.1954, 0.9279, 0.713], ["Ti", 0.7678, 0.7413, 0.6079], ["Ti", 0.742, 0.6907, 0.8659], ["Sr", 0.2769, 0.5965, 0.4868], ["Ti", 0.9627, 0.1241, 0.0243], ["O", 0.4662, 0.8172, 0.4123], ["O", 0.6025, 0.0587, 0.4353], ["O", 0.6185, 0.3858, 0.033], ["O", 0.8186, 0.0168, 0.2783], ["O", 0.4444, 0.7597, 0.1278], ["Ti", 0.2533, 0.2416, 0.2201], ["Ti", 0.1096, 0.4132, 0.0076], ["O", 0.4503, 0.2967, 0.9063], ["Ti", 0.5494, 0.9269, 0.5132], ["O", 0.4422, 0.982, 0.6312], ["O", 0.6929, 0.6467, 0.4424], ["Ti", 0.7571, 0.6633, 0.2824], ["O", 0.8993, 0.726, 0.2925], ["O", 0.2561, 0.04, 0.4966], ["O", 0.7397, 0.0295, 0.7761], ["O", 0.2393, 0.8944, 0.0073], ["O", 0.957, 0.1486, 0.4463], ["O", 0.479, 0.5486, 0.3755], ["Ti", 0.7485, 0.4914, 0.0232], ["O", 0.0398, 0.4804, 0.8701], ["Ti", 0.9797, 0.5377, 0.5653], ["Ti", 0.4957, 0.3406, 0.6641], ["O", 0.0129, 0.2588, 0.9297], ["O", 0.0162, 0.4464, 0.1455], ["O", 0.8083, 0.3625, 0.9167], ["O", 0.8436, 0.6132, 0.9452], ["Ti", 0.9305, 0.3535, 0.8135], ["Ti", 0.6831, 0.0997, 0.2879], ["O", 0.1578, 0.1229, 0.2763], ["O", 0.8905, 0.6648, 0.5368], ["O", 0.3407, 0.1401, 0.073], ["Ti", 0.311, 0.0579, 0.6539], ["O", 0.5831, 0.4074, 0.5292], ["O", 0.0239, 0.9942, 0.1125], ["O", 0.7184, 0.2482, 0.3349], ["O", 0.3424, 0.9632, 0.2514], ["O", 0.4598, 0.6627, 0.6099], ["Ti", 0.0525, 0.449, 0.3069], ["O", 0.3075, 0.6414, 0.2607], ["Ti", 0.4174, 0.649, 0.7742], ["Ti", 0.4518, 0.0834, 0.17], ["O", 0.0684, 0.6955, 0.6556], ["O", 0.1412, 0.2023, 0.6307], ["O", 0.4155, 0.4573, 0.1071], ["Ti", 0.5053, 0.4627, 0.9507], ["O", 0.9068, 0.2218, 0.7004], ["O", 0.1872, 0.3755, 0.3111], ["Ti", 0.1154, 0.6111, 0.7848], ["O", 0.7001, 0.8397, 0.9533], ["O", 0.9494, 0.4191, 0.4384], ["O", 0.233, 0.3451, 0.8379], ["O", 0.7539, 0.5158, 0.1931], ["O", 0.2045, 0.2934, 0.0623], ["Ti", 0.2297, 0.3473, 0.6663], ["Ti", 0.004, 0.1292, 0.5996], ["Ti", 0.0563, 0.8679, 0.7338], ["O", 0.0784, 0.7509, 0.8804], ["O", 0.2674, 0.619, 0.7594], ["O", 0.3911, 0.2143, 0.2819], ["O", 0.4932, 0.9792, 0.0077], ["O", 0.6348, 0.5863, 0.9533], ["O", 0.3185, 0.0771, 0.8418], ["O", 0.206, 0.5452, 0.0291], ["O", 0.5702, 0.9569, 0.2156], ["O", 0.3462, 0.422, 0.587], ["O", 0.4202, 0.8136, 0.824], ["Ti", 0.372, 0.7994, 0.2878], ["Ti", 0.9644, 0.0715, 0.2856], ["Sr", 0.5601, 0.3706, 0.2611], ["Ti", 0.8142, 0.9511, 0.8676], ["O", 0.0831, 0.6026, 0.3784], ["O", 0.6845, 0.6426, 0.7089], ["O", 0.0885, 0.7599, 0.1463], ["O", 0.0446, 0.9288, 0.3484], ["O", 0.6761, 0.8627, 0.5652], ["O", 0.9913, 0.9603, 0.8855], ["Ti", 0.3108, 0.2318, 0.9272], ["Ti", 0.0885, 0.8637, 0.0191], ["O", 0.5895, 0.1656, 0.1576], ["O", 0.609, 0.259, 0.7064], ["Ti", 0.5848, 0.8415, 0.0977], ["O", 0.4209, 0.6098, 0.9441], ["Ti", 0.5552, 0.5702, 0.5034], ["Ti", 0.0527, 0.7592, 0.3079], ["O", 0.1217, 0.4718, 0.6315], ["O", 0.817, 0.0802, 0.9982], ["O", 0.8406, 0.7994, 0.7599], ["O", 0.9556, 0.1976, 0.1782]]}, "run_times": ["r²SCAN and HSE06 on the channel's crystal in our DFT code (4 atoms): 11 s on 16 vCPUs (Intel Xeon).", "melt and quench of the insulator on the channel with PET-MAD, 10 runs (287 atoms): 1,360 to 2,589 s each on 16 vCPUs (AMD EPYC).", "r²SCAN relaxation of the stack in our DFT code, 10 runs (377 atoms): 445 to 1,117 s each on 16 vCPUs (AMD EPYC, Intel Xeon).", "melt, quench and vibrations of the glass with PET-MAD, on its energy's gradient, 6 runs (104 atoms): 3,593 to 3,742 s each on 4 vCPUs (AMD EPYC).", "r²SCAN relaxation of the glass in our DFT code, 6 runs (104 atoms): 168 to 814 s each on 16 vCPUs (AMD EPYC).", "levels of the glass in our DFT code, once with HSE06 and twice with dielectric-dependent PBE0, 6 runs (104 atoms): 226 to 487 s each on 16 vCPUs (AMD EPYC, Intel Xeon)."]}